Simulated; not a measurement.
{"formula": "Ca2Zn12Ga5", "space_group": "R-3m", "property": "orbital make-up of the electronic states", "method": {"name": "r²SCAN, with Löwdin's projections of the states", "program": "our DFT code", "known_error": "In our tests on 61 crystals, our DFT code and VASP agreed within 0.05 eV on a centre and 1 point on a share nine times in ten, but another choice of orbitals often changes a share by 10 to 60% of itself, and typically moves a centre by 0.1 eV, or by 0.3 for an early metal's d and 0.7 for a metal's p."}, "notes": ["Our DFT code projects the states on free atoms' orbitals, made orthogonal by Löwdin's method, and our own script averages over energy, so counts and shares are approximate.", "A shell's centre is the mean energy of the middle 80% of its filled states, over all its element's atoms, and its marks are the means around their 10% and 90% points. Its count includes its share of the bonds, so a formally empty shell has one too.", "In our tests against measurement (in arXiv:1505.05245 and arXiv:2007.11150), r²SCAN put the d states of Zn and Cd 1.6 to 3.2 eV too high.", "Energies are from the Fermi level, and states are counted down to −17 eV. A shell may have gaps between its marks, so its centre is a mean and needn't be a level. Weight in a distant band can pull a mark far out, and the centre too.", "Densities of states are of both spins, and are converged to about 5%, except beside narrow peaks and in dips. Those at the Fermi level are averaged over about 0.1 eV, so beside a steep edge they take in its tail.", "The empty d shell of Ca is projected on for the shares, and not for the counts.", "The d shell of Ca is wide enough to take in part of the neighbours' states, so its weight at the Fermi level can be too high."], "caution": "Some of these results are doubtful; see the notes after them.", "values": {"filled_shells": {"Zn 3d": {"electrons_per_atom": 10.0, "centre_eV": -8.0, "lower_mark_eV": -8.5, "upper_mark_eV": -7.5}, "Ga 4s": {"electrons_per_atom": 1.4, "centre_eV": -6.86, "lower_mark_eV": -10.6, "upper_mark_eV": -2.0}, "Ga 4p": {"electrons_per_atom": 3.0, "centre_eV": -4.18, "lower_mark_eV": -8.8, "upper_mark_eV": -1.0}}, "states_at_the_fermi_level_per_eV_per_atom": 0.2, "mean_states_per_eV_per_atom_in_ranges_from_the_fermi_level": {"−1.5 to 0 eV": 0.26, "−0.3 to 0 eV": 0.22, "0 to 0.3 eV": 0.25, "0 to 1.5 eV": 0.3}, "shares_at_the_fermi_level_percent": {"Ga 4p": 25, "Ca 3d": 14, "Ga 4s": 9, "Zn 3d": 2, "the rest": 49}, "states_at_the_fermi_level_per_eV_per_atom_of_its_element": {"Ca 3d": 0.27, "Zn 3d": 0.007, "Ga 4s": 0.069, "Ga 4p": 0.19}}, "structure": {"cell": {"a": 9.197, "c": 12.86}, "sites": [["Ca", "6c", 0, 0, 0.3348], ["Zn", "18f", 0.3166, 0, 0], ["Zn", "18h", 0.1606, 0.8394, 0.4931], ["Ga", "6c", 0, 0, 0.0974], ["Ga", "9d", 0.5, 0, 0.5]], "relaxed_in": "r²SCAN", "starting_structure": "a calculated one from the Alexandria database"}, "ground_state": {"method": "r²SCAN", "program": "our DFT code", "energy_above_hull_meV_per_atom": 85, "magnetic_order": "none"}, "notes_on_the_results": {"notes": ["Within 1.5 eV of the Fermi level the density of states, per eV and atom and averaged over about 0.1 eV, is highest (0.38) at +0.95 eV. Within 1.5 eV of the Fermi level it is lowest (0.20) at the Fermi level.", "The rest of the states lies in shells that aren't named, such as most elements' outer s, or in no orbital, as between the atoms. At the Fermi level it is so large that the named shells are a poor description. Most metals' empty p shells aren't projected on, so their neighbours' counts and shares take in part of that weight."]}, "run_times": {"this_property": ["Our DFT code, r²SCAN single point with density of states, 2 runs (19 atoms, 6×6×6 k-mesh, 10×10×10 k-mesh for the density of states): 51 to 81 s each on 16 vCPUs (Intel Xeon).", "Of these, the runs added for the analysis of the shells (methods run: r²SCAN) used 22 vCPU-minutes.", "Of these, the runs added for the analysis of the Fermi level (methods run: r²SCAN) used 14 vCPU-minutes.", "A calculation may also rest on runs that weren't added for it."]}}